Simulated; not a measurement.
{"formula": "Mg3Nb6O11", "space_group": "P-3m1", "property": "dielectric response", "method": {"name": "r²SCAN perturbation theory, at 0 K", "program": "dft", "known_error": "In our tests against measurements, in r²SCAN, electronic permittivities over 5, in transition metals' compounds, were typically 16% too high (12 crystals), and static ones under 20 in those compounds were 13% off (10, mostly measured at room temperature)."}, "notes": ["In our tests on crystals that have gaps under 1.5 eV and no Pb or Bi, the electronic permittivity was up to 40% off.", "The indices and the reflectance, at normal incidence, hold well below the gap and above the vibrations, and the polarisability is by Clausius and Mossotti's relation. A single permittivity is a mean over directions, and the single index and the reflectance follow from the mean electronic permittivity. The principal indices are listed lowest first, and the birefringence is their spread.", "Tensors have x along a and y in the plane of a and b, and a Born tensor is that of the atom at its site's listed position, with a row for each direction of the field. An element's sites are numbered in the structure's order.", "The listed frequencies are harmonic, at Γ and transverse, with each degenerate set given once. Stability away from Γ wasn't calculated."], "values": {"static_permittivity": 12.9, "electronic_permittivity": 6.81, "ionic_permittivity": 6.13, "refractive_index": 2.61, "principal_refractive_indices": [2.228, 2.78, 2.78], "birefringence": 0.552, "reflectance_below_the_gap": 0.199, "electronic_polarisability_Å3_per_formula_unit": 37.2, "static_permittivity_tensor": [[14.3, 0, 0], [0, 14.3, 0], [0, 0, 10.3]], "electronic_permittivity_tensor": [[7.73, 0, 0], [0, 7.73, 0], [0, 0, 4.96]], "born_charges_e": [{"site": "Mg1", "mean": 2.1, "tensor": [[1.13, 0, 0], [0, 1.13, 0], [0, 0, 4.02]]}, {"site": "Mg2", "mean": 2.68, "tensor": [[2.35, 0, 0], [0, 2.35, 0], [0, 0, 3.34]]}, {"site": "Nb", "mean": 2.95, "tensor": [[3.75, -0.64, -0.07], [-0.64, 3.01, 0.04], [-0.05, 0.03, 2.08]]}, {"site": "O1", "mean": -2.85, "tensor": [[-3.04, 0, 0], [0, -3.04, 0], [0, 0, -2.46]]}, {"site": "O2", "mean": -2.51, "tensor": [[-5.55, 0, 0], [0, -1.16, 0.41], [0, 0.3, -0.82]]}, {"site": "O3", "mean": -1.99, "tensor": [[-1.79, 0.22, 0.62], [0.22, -1.54, -0.36], [0.55, -0.32, -2.63]]}], "infrared_active_frequencies_cm-1": [203, 221, 270, 274, 291, 317, 357, 366, 374, 402, 405, 432, 435, 477, 496, 553, 573, 604, 630], "permittivity_that_each_adds": [0.01, 0.0, 0.35, 0.19, 0.01, 0.12, 0.01, 0.01, 1.75, 0.48, 0.0, 0.94, 0.07, 0.29, 0.0, 0.24, 0.52, 0.87, 0.27], "other_optical_frequencies_cm-1": [151, 160, 191, 221, 262, 282, 292, 323, 358, 381, 382, 404, 408, 468, 489, 535, 543, 593, 709], "highest_polar_longitudinal_frequency_cm-1": 731}, "structure": {"cell": {"a": 6.049, "c": 7.467}, "sites": [["Mg", "1a", 0, 0, 0], ["Mg", "2d", "1/3", "2/3", 0.0764], ["Nb", "6i", 0.1544, 0.8456, 0.653], ["O", "2d", "1/3", "2/3", 0.8124], ["O", "3f", 0.5, 0, 0.5], ["O", "6i", 0.1559, 0.8441, 0.1733]], "relaxed_in": "r²SCAN", "starting_structure": "a measured one from the Crystallography Open Database"}, "ground_state": {"method": "r²SCAN", "program": "dft", "energy_above_hull_meV_per_atom": 0, "magnetic_order": "none"}, "notes_on_the_results": {"notes": ["Of the 6.13 that the ions add to the mean permittivity, 1.75 comes from the vibration at 374 cm⁻¹ (kinetic energy 91% O), 0.94 from that at 432 cm⁻¹ (65% O and 33% Mg) and 0.87 from that at 604 cm⁻¹ (93% O). The lowest vibration that adds 0.1 or more is at 270 cm⁻¹ (93% O), and adds 0.35. The polar vibrations' mean frequency, weighted by what each adds and taken over inverse squares, is 410 cm⁻¹.", "The lowest optical vibration's kinetic energy is 93% Nb, and the highest one's 89% O and 11% Nb.", "The structure's symmetry forbids piezoelectricity.", "The remaining notes are on the crystal's structure and ground state.", "At its size, the gap in r²SCAN is typically 20 to 40% too narrow, by our tests, and can be under half the real one."]}, "run_times": {"this_property": ["r²SCAN DFPT Γ-point phonons, permittivity and Born charges with their ground state (20 atoms, 5×5×5 k-mesh, 6×6×6 k-mesh for the field's response in a reduced basis): 17 min on 16 vCPUs (Intel Xeon)."]}}